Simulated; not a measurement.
{"formula": "C14H9IN4O2", "space_group": "P-1", "property": "relaxed structure and formation energy", "method": {"name": "r²SCAN+rVV10", "program": "dft", "known_error": "On molecular and organic crystals with hydrogen in our tests, none with a Hubbard U, it put 14 formation energies 0.1 eV per atom below their measured enthalpies, and made volumes 5% too small, on average. Its competing phases and elements may have used any of our builds. Put on one zero, their energies agreed within 0.13 meV per atom in nine of ten, but about one magnetic run in fifty ended in another state."}, "notes": ["The values with spin–orbit coupling rest on a further run, with no atom moved. All the others leave it out.", "The hull is built from a list of measured and predicted phases of these elements, in the same method. Most of those were relaxed by a learned potential and then loosely by DFT, which in a few left the potential's cell as it was.", "The formation energy leaves out zero-point energy, which matters with so much hydrogen.", "The cohesive energy is relative to free atoms, and not to free molecules.", "An organic compound can lie far above the hull and still keep, since its bonds change only over high barriers.", "The groups are judged by their atoms' distances, and leave out bonds to metals.", "A label such as C1 counts that element's sites, in the structure's order.", "The formation energy is relative to graphite, H₂ molecules, O₂ molecules, N₂ molecules and solid I₂.", "Our list of phases has no other structure of this formula, so none was compared."], "caution": "Some of these results are doubtful; see the notes after them.", "values": {"formation_energy_eV_per_atom": 0.053, "energy_above_hull_meV_per_atom": 403, "cohesive_energy_eV_per_atom": 5.12, "band_gap_eV": 1.86, "gap_is_direct": false, "least_direct_gap_eV": 1.95, "density_g_per_cm3": 2.05, "volume_Å3_per_atom": 10.61, "magnetic_order": "none", "formation_energy_with_spin_orbit_eV_per_atom": 0.053, "band_gap_with_spin_orbit_eV": 1.85, "least_direct_gap_with_spin_orbit_eV": 1.94, "covalent_groups_of_non_metals_per_formula_unit": {"C14H9IN4O2": 1}, "dimensions_of_bonding": 0, "is_polar": false, "nearest_neighbours_Å": {"C–H": 1.08, "O–N": 1.23, "N–N": 1.29, "C–N": 1.35, "C–C": 1.38, "C–I": 2.11}, "neighbours": {"C1, C2, C4, C6, C9, C11, C12 and C14": "1 H at 1.08 Å and 2 C at 1.39 to 1.40 Å (C–C–C 117 to 121°)", "C3, C5 and C8": "2 C at 1.38 to 1.45 Å and 1 N at 1.37 to 1.46 Å", "C7": "1 H at 1.08 Å, 1 N at 1.35 Å and 1 C at 1.38 Å (N–C–C 105°)", "C10": "3 C (2 at 1.40 and 1 at 1.45 Å)", "C13": "2 C at 1.39 Å (122° apart) and 1 I at 2.11 Å", "H1, H2, H3, H4, H5, H6, H7, H8 and H9": "1 C at 1.08 Å", "O1 and O2": "1 N at 1.23 Å", "N1": "2 C at 1.35 and 1.41 Å and 1 N at 1.36 Å", "N2": "2 O at 1.23 Å (124° apart) and 1 C at 1.46 Å", "N3": "2 N at 1.29 and 1.36 Å (107° apart)", "N4": "1 N at 1.29 Å and 1 C at 1.37 Å (N–N–C 110°)", "I": "1 C at 2.11 Å"}, "lowest_mixture_of_other_formulas": [{"formula": "C", "share_of_atoms": 0.438}, {"formula": "NH4CH2O2N", "space_group": "Ibam", "share_of_atoms": 0.229, "formation_energy_eV_per_atom": -0.731, "structure_is_from": "the Materials Project"}, {"formula": "NH4I", "space_group": "P4/nmm", "share_of_atoms": 0.2, "formation_energy_eV_per_atom": -0.499, "structure_is_from": "the Materials Project"}, {"formula": "NH4HCO3", "space_group": "Pccn", "share_of_atoms": 0.083, "formation_energy_eV_per_atom": -0.965, "structure_is_from": "the Materials Project"}, {"formula": "N2", "space_group": "P4_2/mnm", "share_of_atoms": 0.05, "formation_energy_eV_per_atom": -0.047, "structure_is_from": "the Materials Project"}], "energy_above_that_mixture_meV_per_atom": 403}, "structure": {"cell": {"a": 8.308, "b": 8.608, "c": 9.912, "alpha": 85.77, "beta": 71.69, "gamma": 71.13}, "sites": [["C", "2i", 0.0078, 0.1003, 0.1557], ["C", "2i", 0.0111, 0.7094, 0.6675], ["C", "2i", 0.0446, 0.2359, 0.1919], ["C", "2i", 0.0884, 0.9805, 0.7404], ["C", "2i", 0.1073, 0.7936, 0.5664], ["C", "2i", 0.1484, 0.9271, 0.5995], ["C", "2i", 0.1887, 0.4499, 0.09], ["C", "2i", 0.2727, 0.4781, 0.9511], ["C", "2i", 0.3414, 0.7303, 0.9838], ["C", "2i", 0.3544, 0.605, 0.895], ["C", "2i", 0.4155, 0.8528, 0.9274], ["C", "2i", 0.4447, 0.6039, 0.7498], ["C", "2i", 0.4831, 0.2716, 0.3045], ["C", "2i", 0.4966, 0.1452, 0.2176], ["H", "2i", 0.0157, 0.3943, 0.3653], ["H", "2i", 0.0567, 0.0603, 0.0454], ["H", "2i", 0.1172, 0.085, 0.7701], ["H", "2i", 0.1651, 0.5109, 0.1888], ["H", "2i", 0.2247, 0.9871, 0.5164], ["H", "2i", 0.2744, 0.7324, 0.0971], ["H", "2i", 0.4017, 0.9506, 0.9972], ["H", "2i", 0.4431, 0.0464, 0.2609], ["H", "2i", 0.4545, 0.507, 0.681], ["O", "2i", 0.116, 0.6318, 0.3874], ["O", "2i", 0.2631, 0.8061, 0.3301], ["N", "2i", 0.138, 0.3176, 0.082], ["N", "2i", 0.1669, 0.74, 0.4177], ["N", "2i", 0.1874, 0.2655, 0.9443], ["N", "2i", 0.2678, 0.3622, 0.8665], ["I", "2i", 0.3652, 0.2765, 0.5265]], "relaxed_in": "r²SCAN+rVV10", "before_relaxation": {"source": "a measured one from the Crystallography Open Database", "space_group": "P-1", "cell": {"a": 8.566, "b": 8.694, "c": 10.011, "alpha": 85.51, "beta": 71.44, "gamma": 72.56}, "sites": [["C", "2i", 0.0054, 0.1036, 0.1584], ["C", "2i", 0.0116, 0.7092, 0.6685], ["C", "2i", 0.0423, 0.2374, 0.1933], ["C", "2i", 0.0905, 0.9764, 0.7376], ["C", "2i", 0.1062, 0.7911, 0.5681], ["C", "2i", 0.148, 0.9239, 0.5987], ["C", "2i", 0.1911, 0.4485, 0.0889], ["C", "2i", 0.2713, 0.4786, 0.9523], ["C", "2i", 0.3451, 0.7282, 0.9804], ["C", "2i", 0.3539, 0.6054, 0.8946], ["C", "2i", 0.4199, 0.8495, 0.9222], ["C", "2i", 0.4404, 0.6055, 0.75], ["C", "2i", 0.4849, 0.2718, 0.3055], ["C", "2i", 0.4948, 0.1489, 0.2213], ["H", "2i", 0.0158, 0.3807, 0.3562], ["H", "2i", 0.046, 0.0667, 0.0631], ["H", "2i", 0.1167, 0.0671, 0.7618], ["H", "2i", 0.1767, 0.5059, 0.1709], ["H", "2i", 0.214, 0.9772, 0.5264], ["H", "2i", 0.288, 0.7291, 0.0788], ["H", "2i", 0.4125, 0.933, 0.9817], ["H", "2i", 0.4447, 0.0653, 0.2603], ["H", "2i", 0.4482, 0.5223, 0.69], ["O", "2i", 0.1143, 0.6326, 0.3906], ["O", "2i", 0.2594, 0.8046, 0.3322], ["N", "2i", 0.1365, 0.3195, 0.0823], ["N", "2i", 0.1647, 0.7387, 0.4187], ["N", "2i", 0.1818, 0.2702, 0.9467], ["N", "2i", 0.2631, 0.3671, 0.8681], ["I", "2i", 0.368, 0.2764, 0.5252]]}}, "measured": ["Measured at 190 K: a = 8.566 Å, b = 8.694 Å, c = 10.011 Å, α = 85.51°, β = 71.44° and γ = 72.56° (Ramana et al., CrystEngComm, 2013; COD 7209877). The relaxed volume is 5.6% smaller. In the measured cell, the relaxed fractional coordinates put every atom but H within 0.06 Å of its measured place, and every H within 0.21 Å. A measured place of H is often rough, above all where it was found with X-rays, which hardly see H and put it too near the atom that it is bonded to."], "notes_on_the_results": {"notes": ["DFT reaches this structure both by itself and after a learned potential has taken the relaxation's first steps. No distortion of lower symmetry was looked for, except any that an order of spins or orbitals brings, so the crystal may be unstable against one.", "Its volume ends 6% smaller than in the measured structure from which it began. The calculation leaves out thermal and zero-point expansion.", "The strongest bonds, judged by their lengths, form separate C₁₄H₉O₂N₄I groups, and the shortest contact between those is H–H at 2.02 Å. Between atoms other than H it is C–O at 3.16 Å.", "No moments survive from a start with parallel spins.", "The band gap is indirect, from the zone-boundary point k = (0, 0.5, −0.5) to the zone-boundary point k = (0.5, 0, 0). The least direct gap lies at a point near k = (−0.14, 0.43, 0.16). Here k is in the reciprocal axes of the conventional cell.", "In our tests on crystals of molecules, so narrow a gap in r²SCAN+rVV10 was typically 25 to 40% narrower than HSE06's, which may itself be too narrow."]}, "run_times": {"relaxation_and_ground_state": ["The learned potential PET-MAD, first guess at the structure, which DFT may not use (60 atoms): 29 s on 4 vCPUs (AMD EPYC).", "r²SCAN+rVV10 single point, 3 runs (60 atoms): from 18 s (12 k-points) to 40 s (18 k-points, spin-polarised) on 16 vCPUs (Intel Xeon), summing to 88 s.", "r²SCAN+rVV10 relaxation, 5 runs (60 atoms): from 10 s (18 k-points, 2 steps) to 57 s (75 k-points, 2 steps) on 16 vCPUs, summing to 2.9 min.", "r²SCAN+rVV10 single point with band energies, 3 runs (60 atoms, 18 k-points): from 25 s (bands at 30 k-points) to 48 s (bands at 98 k-points) on 16 vCPUs (Intel Xeon), summing to 1.8 min.", "r²SCAN+rVV10+SOC single point with band energies (60 atoms, 12 k-points, bands at 14 k-points): 38 s on 16 vCPUs (Intel Xeon).", "Together these used 1.8 vCPU-hours."]}}